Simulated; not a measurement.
{"formula": "AuSnPSe3", "space_group": "P-1", "property": "spin–orbit splittings at the band edges", "method": {"name": "r²SCAN with spin–orbit coupling", "program": "dft", "known_error": "In our tests on 11 semiconductors with no atom heavier than tellurium, r²SCAN's split-off energies were typically 5% under the measured ones (in Carrier and Wei, arXiv:cond-mat/0403409), while its gaps are usually too narrow, and its spin splittings have had only one test against measurement (Sakano et al., arXiv:1205.3005)."}, "notes": ["The bands, and so the gap, were made self-consistent with spin–orbit coupling, with no atom moved.", "The crystal has an inversion, which with time reversal keeps every level twofold, so no band's spins are split.", "Coordinates of k are in the reciprocal axes of the conventional cell."], "caution": "The crystal's structure or ground state is in some doubt; see the notes after the results.", "structure": {"cell": {"a": 6.771, "b": 6.832, "c": 8.437, "alpha": 69.28, "beta": 89.81, "gamma": 63.37}, "sites": [["Au", "2i", 0.1391, 0.313, 0.4333], ["Sn", "2i", 0.3002, 0.5968, 0.6903], ["P", "2i", 0.1244, 0.8976, 0.1644], ["Se", "2i", 0.2019, 0.0369, 0.7357], ["Se", "2i", 0.2524, 0.5195, 0.1696], ["Se", "2i", 0.3754, 0.8347, 0.3809]], "relaxed_in": "r²SCAN+rVV10", "starting_structure": "a calculated one from the Alexandria database"}, "values": {"r²SCAN_gap_without_the_coupling_eV": 0.76, "r²SCAN_gap_with_the_coupling_eV": 0.72, "valence_top_at": "near k = (0.49, 0.42, −0.06)", "conduction_bottom_at": "near k = (0.45, 0.54, 0.53)", "valence_spin_splitting_meV": 0, "valence_spin_splitting_coefficient_α_eV_Å": 0, "conduction_spin_splitting_meV": 0, "conduction_spin_splitting_coefficient_α_eV_Å": 0}, "ground_state": {"method": "r²SCAN+rVV10", "program": "dft", "energy_above_hull_meV_per_atom": 133, "magnetic_order": "none"}, "notes_on_the_results": {"notes": ["Without the coupling, neither edge is a threefold level that lies clear of the other bands, so no split-off energy is given.", "The remaining notes are on the crystal's structure and ground state.", "At its size, the gap in r²SCAN+rVV10 is typically 20 to 40% too narrow, by our tests, and can be under half the real one."]}, "run_times": {"this_property": ["r²SCAN single point (12 atoms, 48 k-points): 19 s on 4 vCPUs (AMD EPYC).", "r²SCAN single point (12 atoms, 140 k-points): 12 s on 16 vCPUs (AMD EPYC).", "r²SCAN single point with band energies, 4 runs (12 atoms, 80 k-points): from 11 s (bands at 30 k-points) to 19 s (bands at 198 k-points) on 16 vCPUs (AMD EPYC), summing to 52 s.", "r²SCAN+SOC single point with band energies (12 atoms, 48 k-points, with a search for the band edges over many further k-points): 25 s on 16 vCPUs (AMD EPYC).", "Together these used 25 vCPU-minutes."]}}